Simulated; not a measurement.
{"formula": "LaGdN2", "space_group": "R-3m", "property": "band gap", "method": {"name": "HSE06, without phonons or spin–orbit coupling", "program": "dft", "known_error": "In our tests on 27 semiconductors to which it gave under 1 eV, HSE06 missed the measured gap by 0.2 eV on average."}, "notes": ["Whether the gap is direct is judged in the zone of the magnetic cell, which is twice as large as the crystal's primitive cell and folds its bands.", "HSE06 with spin–orbit coupling isn't set up here for magnets.", "The remaining notes are on the crystal's structure and ground state.", "r²SCAN can choose the wrong magnetic order, or give one to a crystal that really has none."], "caution": "The crystal's structure or ground state is in some doubt; see the notes after the results.", "structure": {"cell": {"a": 3.629, "c": 17.873}, "sites": [["La", "3a", 0, 0, 0], ["Gd", "3b", 0, 0, 0.5], ["N", "6c", 0, 0, 0.2459]], "relaxed_in": "r²SCAN", "starting_structure": "a calculated one from the Materials Project"}, "values": {"band_gap_eV": 0.91, "gap_type": "indirect, but nearly direct", "least_direct_gap_eV": 0.93, "band_gap_with_spin_orbit_eV": null}, "ground_state": {"method": "r²SCAN", "program": "dft", "energy_above_hull_meV_per_atom": 35, "band_gap_eV": 0.47, "magnetic_order": "antiferromagnetic", "kind_of_order_is_decided_in_this_method": false}, "notes_on_the_results": {"notes": ["The remaining notes are on the crystal's structure and ground state.", "Learned potentials relaxed some other structures of this formula and put them higher, and DFT didn't calculate them, so one may still be lower.", "The magnetic order is undecided, since the lowest states are too close to rank with confidence."]}, "run_times": {"this_property": ["HSE06 single point with band energies, 2 runs (8 atoms, 64 k-points, bands at 2 k-points, spin-polarised): 42 to 47 s each on 16 vCPUs (Intel Xeon).", "PBEsol+U single point, 2 runs (8 atoms, 16 k-points, spin-polarised): 6 to 10 s each on 4 vCPUs (Intel Xeon).", "PBEsol+U search for the lowest filling of the orbitals (8 atoms, 16 k-points, spin-polarised, light settings): 6 s on 4 vCPUs (Intel Xeon).", "Together these used 25 vCPU-minutes."]}}